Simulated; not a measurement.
{"formula": "SrMg2ZnIn", "space_group": "I4mm", "property": "orbital make-up of the electronic states", "method": {"name": "r²SCAN, with Löwdin's projections of the states", "program": "our DFT code", "known_error": "In our tests on 61 crystals, our DFT code and VASP agreed within 0.05 eV on a centre and 1 point on a share nine times in ten, but another choice of orbitals often changes a share by 10 to 60% of itself, and typically moves a centre by 0.1 eV, or by 0.3 for an early metal's d and 0.7 for a metal's p."}, "notes": ["Our DFT code projects the states on free atoms' orbitals, made orthogonal by Löwdin's method, and our own script averages over energy, so counts and shares are approximate.", "A shell's centre is the mean energy of the middle 80% of its filled states, over all its element's atoms, and its marks are the means around their 10% and 90% points. Its count includes its share of the bonds, so a formally empty shell has one too.", "In our tests against measurement (in arXiv:1505.05245 and arXiv:2007.11150), r²SCAN put the d states of Zn and Cd 1.6 to 3.2 eV too high.", "Energies are from the Fermi level, and states are counted down to −17 eV. A shell may have gaps between its marks, so its centre is a mean and needn't be a level. Weight in a distant band can pull a mark far out, and the centre too.", "Densities of states are of both spins, and are converged to about 5%, except beside narrow peaks and in dips. Those at the Fermi level are averaged over about 0.1 eV, so beside a steep edge they take in its tail.", "The rest of the states lies in shells that aren't named, such as most elements' outer s, or in no orbital, as between the atoms. Most metals' empty p shells aren't projected on, so their neighbours' counts and shares take in part of that weight.", "The empty d shell of Sr is projected on for the shares, and not for the counts.", "The d shell of Sr is wide enough to take in part of the neighbours' states, so its weight at the Fermi level can be too high.", "These states are calculated without spin–orbit coupling, which would split In 5p."], "values": {"filled_shells": {"Zn 3d": {"electrons_per_atom": 10.0, "centre_eV": -7.28, "lower_mark_eV": -7.4, "upper_mark_eV": -7.2}, "In 5s": {"electrons_per_atom": 1.7, "centre_eV": -5.43, "lower_mark_eV": -7.1, "upper_mark_eV": -2.0}, "In 5p": {"electrons_per_atom": 3.5, "centre_eV": -1.63, "lower_mark_eV": -4.0, "upper_mark_eV": -0.3}}, "states_at_the_fermi_level_per_eV_per_atom": 0.62, "mean_states_per_eV_per_atom_in_ranges_from_the_fermi_level": {"−1.5 to 0 eV": 0.51, "−0.3 to 0 eV": 0.62, "0 to 0.3 eV": 0.58, "0 to 1.5 eV": 0.36}, "shares_at_the_fermi_level_percent": {"In 5p": 37, "Sr 4d": 26, "In 5s": 1, "the rest": 36}, "states_at_the_fermi_level_per_eV_per_atom_of_its_element": {"Sr 4d": 0.8, "Zn 3d": 0.007, "In 5s": 0.038, "In 5p": 1.16}}, "structure": {"cell": {"a": 4.577, "c": 12.431}, "sites": [["Sr", "2a", 0, 0, 0], ["Mg", "4b", 0, 0.5, 0.2395], ["Zn", "2a", 0, 0, 0.6077], ["In", "2a", 0, 0, 0.3912]], "relaxed_in": "r²SCAN", "starting_structure": "a calculated one from the Open Quantum Materials Database"}, "ground_state": {"method": "r²SCAN", "program": "our DFT code", "energy_above_hull_meV_per_atom": 34, "magnetic_order": "none"}, "notes_on_the_results": {"notes": ["Within 1.5 eV of the Fermi level the density of states, per eV and atom and averaged over about 0.1 eV, is highest (0.63) at −0.45 eV. It stays above half of that from −2.93 to +0.58 eV, which reaches beyond those 1.5 eV. Within 1.5 eV of the Fermi level it is lowest (0.22) at +0.80 eV."]}, "run_times": {"this_property": ["Our DFT code, r²SCAN single point with density of states, 2 runs (5 atoms, 8×8×8 k-mesh, 15×15×15 k-mesh for the density of states): 43 to 44 s each on 4 vCPUs (AMD EPYC).", "Of these, the runs added for the analysis of the shells (methods run: r²SCAN) used 2.9 vCPU-minutes.", "Of these, the runs added for the analysis of the Fermi level (methods run: r²SCAN) used 2.9 vCPU-minutes.", "A calculation may also rest on runs that weren't added for it."]}}